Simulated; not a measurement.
{"formula": "CsBi4Te6", "space_group": "C2/m", "property": "orbital make-up of the electronic states", "method": {"name": "r²SCAN+rVV10, with Löwdin's projections of the states", "program": "our DFT code", "known_error": "In our tests on 61 crystals, our DFT code and VASP agreed within 0.05 eV on a centre and 1 point on a share nine times in ten, but another choice of orbitals often changes a share by 10 to 60% of itself, and typically moves a centre by 0.1 eV, or by 0.3 for an early metal's d and 0.7 for a metal's p."}, "notes": ["Our DFT code projects the states on free atoms' orbitals, made orthogonal by Löwdin's method, and our own script averages over energy, so counts and shares are approximate.", "A shell's centre is the mean energy of the middle 80% of its filled states, over all its element's atoms, and its marks are the means around their 10% and 90% points. Its count includes its share of the bonds, so a formally empty shell has one too.", "Energies are from the valence-band top, and states are counted down to −17 eV. A shell may have gaps between its marks, so its centre is a mean and needn't be a level. Weight in a distant band can pull a mark far out, and the centre too.", "The shares of the highest filled and the lowest empty state are means over any states that are degenerate with them. Those within 0.3 eV can differ, since a flatter band nearby can outweigh that state.", "The rest of the states lies in shells that aren't named, such as most elements' outer s, or in no orbital, as between the atoms. Most metals' empty p shells aren't projected on, so their neighbours' counts and shares take in part of that weight.", "The empty d shell of Cs isn't projected on, so the other atoms' shares take in part of that weight.", "These states are calculated without spin–orbit coupling, which would split Bi 6p, Cs 5p and Te 5p, and could mix or swap the make-up of the band edges.", "The remaining notes are on the crystal's structure and ground state.", "Without spin–orbit coupling, the gap in r²SCAN+rVV10 of a compound of Pb, Bi or Po can be far wider than the real one, as it is in PbTe and Bi₂Te₃.", "With spin–orbit coupling a gap in r²SCAN+rVV10 is usually too narrow, so it needn't be nearer the real one than the gap without."], "values": {"filled_shells": {"Cs 5p": {"electrons_per_atom": 6.0, "centre_eV": -8.99, "lower_mark_eV": -9.3, "upper_mark_eV": -8.8}, "Bi 6s": {"electrons_per_atom": 2.0, "centre_eV": -10.99, "lower_mark_eV": -12.9, "upper_mark_eV": -5.1}, "Bi 6p": {"electrons_per_atom": 2.7, "centre_eV": null, "lower_mark_eV": null, "upper_mark_eV": -1.5}, "Te 5s": {"electrons_per_atom": 1.9, "centre_eV": -10.84, "lower_mark_eV": -12.6, "upper_mark_eV": -7.9}, "Te 5p": {"electrons_per_atom": 4.4, "centre_eV": -2.33, "lower_mark_eV": -4.9, "upper_mark_eV": -0.8}}, "shares_within_0.3_eV_of_the_valence_band_top_percent": {"Te 5p": 64, "Bi 6p": 23, "Bi 6s": 6, "Te 5s": 3, "the rest": 3}, "shares_within_0.3_eV_of_the_conduction_band_bottom_percent": {"Bi 6p": 64, "Te 5p": 23, "Te 5s": 8, "Bi 6s": 1, "the rest": 5}, "shares_of_the_highest_filled_state_percent": {"Te 5p": 74, "Bi 6p": 12, "Bi 6s": 8, "Te 5s": 3, "the rest": 2}, "shares_of_the_lowest_empty_state_percent": {"Bi 6p": 60, "Te 5p": 20, "Te 5s": 13, "Bi 6s": 1, "the rest": 6}}, "structure": {"cell": {"a": 52.026, "b": 4.397, "c": 14.53, "beta": 101.23}, "sites": [["Cs", "4i", 0.0542, 0, 0.0111], ["Cs", "4i", 0.3129, 0, 0.9845], ["Bi", "4i", 0.0149, 0, 0.2931], ["Bi", "4i", 0.0404, 0, 0.6387], ["Bi", "4i", 0.1359, 0, 0.2515], ["Bi", "4i", 0.1634, 0, 0.5912], ["Bi", "4i", 0.2646, 0, 0.2431], ["Bi", "4i", 0.2873, 0, 0.5894], ["Bi", "4i", 0.3848, 0, 0.223], ["Bi", "4i", 0.4105, 0, 0.5605], ["Te", "4i", 0.0808, 0, 0.2882], ["Te", "4i", 0.1055, 0, 0.6006], ["Te", "4i", 0.1244, 0, 0.9186], ["Te", "4i", 0.2027, 0, 0.2576], ["Te", "4i", 0.2251, 0, 0.575], ["Te", "4i", 0.2393, 0, 0.8976], ["Te", "4i", 0.3242, 0, 0.2592], ["Te", "4i", 0.346, 0, 0.5721], ["Te", "4i", 0.3775, 0, 0.8881], ["Te", "4i", 0.4418, 0, 0.2182], ["Te", "4i", 0.4665, 0, 0.5345], ["Te", "4i", 0.4922, 0, 0.8523]], "relaxed_in": "r²SCAN+rVV10", "starting_structure": "a measured one from the Crystallography Open Database"}, "ground_state": {"method": "r²SCAN+rVV10", "program": "our DFT code", "energy_above_hull_meV_per_atom": 7, "magnetic_order": "none"}, "notes_on_the_results": {"notes": ["Part of Bi 6p lies far down, among the s bands, which pull its lower mark down to −8.9 eV, and can pull its centre too, which comes out at −3.58 eV, so neither is given as a value.", "The highest energy at which Cs 5p holds most of the states is −8.65 eV, with no empty range between that and the next filled states."]}, "run_times": {"this_property": ["Our DFT code, r²SCAN+rVV10 single point with density of states (44 atoms, 147 k-points, 676-point k-mesh for the density of states): 50 min on 16 vCPUs (Intel Xeon)."]}}